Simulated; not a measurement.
{"formula": "ZnWN2", "space_group": "P6_3mc", "property": "vacancy", "of": {"defect": "N vacancy", "site": ["N", "2b", "1/3", "2/3", 0.6132], "charge": 0}, "method": {"name": "r²SCAN supercell, relaxed in a fixed cell", "program": "dft", "known_error": "In 25 pure metals the vacancy's energy was 0.3 eV from the measured one on average and up to 1.1 eV off; no alloy or metallic compound was checked, and of magnetic compounds only two oxides, whose O vacancies were 0.3 and 0.9 eV too high."}, "notes": ["It is in a supercell of 96 atoms that repeats every 10.1 Å.", "In the compound the chemical potential of N is at most its element's, and wherever it is lower, the vacancy costs less by as much.", "An element's sites are numbered in the order in which the structure lists them.", "The values leave out spin–orbit coupling."], "caution": "The crystal's structure or ground state is in some doubt; see the notes after the results.", "structure": {"cell": {"a": 2.917, "c": 11.454}, "sites": [["Zn", "2b", "1/3", "2/3", 0], ["W", "2b", "1/3", "2/3", 0.23], ["N", "2b", "1/3", "2/3", 0.6132], ["N", "2b", "1/3", "2/3", 0.8362]], "relaxed_in": "r²SCAN", "starting_structure": "a guess, made by putting other elements into another crystal's structure, and relaxing or resizing it with learned potentials"}, "values": {"formation_energy_with_its_atom_put_in_its_element_eV": 3.06, "the_same_with_no_atom_moved_eV": 3.31, "element_as": "N₂ molecules", "change_of_net_moment_muB": 0.0}, "ground_state": {"method": "r²SCAN", "program": "dft", "energy_above_hull_meV_per_atom": 12, "magnetic_order": "none"}, "notes_on_the_results": {"notes": ["Of the sites that DFT relaxed, the cheapest is N1.", "Relaxing moves the nearest atoms: 3 Zn by 0.15 Å inwards; 3 W by 0.01 Å outwards.", "A learned potential (PET-OMat) gave DFT its first guesses, and found no other low minimum by pushing the atoms around this vacancy. Also relaxed: N2, 0.38 eV higher (its largest move is Zn's 0.34 Å). That comparison is only on the relaxation's coarser k-points.", "The remaining notes are on the crystal's structure and ground state.", "The ground state's bands, in r²SCAN, touch or overlap only slightly, and that functional can close a real gap."]}, "run_times": {"this_property": ["The learned potential PET-OMat, relaxations of a supercell with a vacancy (95 atoms, 2 defect positions): 59 s on 16 vCPUs (AMD EPYC).", "r²SCAN relaxation in a fixed cell, 4 runs (3×3×3 k-mesh): from 48 s (96 atoms, 4 steps) to 70 s (95 atoms, 6 steps) on 16 vCPUs (AMD EPYC), summing to 4.2 min.", "r²SCAN single point, 9 runs (95 atoms): from 33 s (3×3×3 k-mesh) to 2.2 min (180 k-points) on 16 vCPUs (AMD EPYC), summing to 14 min.", "r²SCAN single point, 2 runs (8 atoms): 9 s (324 k-points) and 24 s (2,160 k-points) on 4 vCPUs (AMD EPYC).", "Together these used 5.2 vCPU-hours.", "Its runs, timed or not, include those on the perfect crystal, but not any shared ones behind its element's energy."]}}